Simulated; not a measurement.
{"formula": "La4IrIn2", "space_group": "C2/m", "property": "relaxed structure and formation energy", "method": {"name": "r²SCAN", "program": "dft", "known_error": "On alloys and other crystals with few anions or none in our tests, it missed measured formation enthalpies by 0.05 eV per atom and volumes by 1.5% on average. Its competing phases and elements may have used any of our builds. Put on one zero, their energies agreed within 0.13 meV per atom in nine of ten, but about one magnetic run in fifty ended in another state."}, "notes": ["The values with spin–orbit coupling rest on a further run, with no atom moved. All the others leave it out.", "The hull is built from a list of measured and predicted phases of these elements, in the same method. Most of those were relaxed by a learned potential and then loosely by DFT, which in a few left the potential's cell as it was.", "In our tests the cohesive energies of 22 transition metals missed by 0.4 eV per atom on average, and a compound carries its elements' errors in proportion.", "The states at the Fermi level are averaged over about 0.1 eV.", "A label such as La1 counts that element's sites, in the structure's order.", "The formation energy is relative to double hcp La, fcc Ir and tetragonal In.", "Our list of phases has no other structure of this formula, so none was compared."], "structure": {"cell": {"a": 12.053, "b": 4.766, "c": 8.964, "beta": 120.31}, "sites": [["La", "4i", 0.074, 0, 0.3465], ["La", "4i", 0.329, 0, 0.9381], ["Ir", "2a", 0, 0, 0], ["In", "4i", 0.3641, 0, 0.3459]], "relaxed_in": "r²SCAN", "before_relaxation": {"source": "a calculated one from the Alexandria database", "space_group": "C2/m", "cell": {"a": 11.979, "b": 4.784, "c": 9.029, "beta": 121}, "sites": [["La", "4i", 0.0746, 0, 0.3494], ["La", "4i", 0.3296, 0, 0.9389], ["Ir", "2a", 0, 0, 0], ["In", "4i", 0.3613, 0, 0.3417]]}}, "values": {"formation_energy_eV_per_atom": -0.641, "energy_above_hull_meV_per_atom": 34, "cohesive_energy_eV_per_atom": 4.59, "band_gap_eV": 0.0, "states_at_fermi_level_per_eV_per_atom": 1.02, "unenhanced_sommerfeld_coefficient_mJ_per_K2_per_mol_of_atoms": 2.39, "density_g_per_cm3": 7.3, "volume_Å3_per_atom": 31.75, "magnetic_order": "none", "formation_energy_with_spin_orbit_eV_per_atom": -0.636, "band_gap_with_spin_orbit_eV": 0.0, "states_at_fermi_level_with_spin_orbit_per_eV_per_atom": 1.01, "dimensions_of_bonding": 3, "is_polar": false, "nearest_neighbours_Å": {"La–Ir": 2.76, "In–In": 3.04}, "neighbours": {"La1": "1 Ir at 2.76 Å, 5 In (2 at 3.43, 2 at 3.47 and 1 at 3.50 Å) and 6 La at 3.97 to 4.19 Å", "La2": "2 Ir at 3.01 Å (105° apart), 3 In (2 at 3.41 and 1 at 3.46 Å) and 3 La (2 at 3.56 and 1 at 3.69 Å)", "Ir": "6 La (2 at 2.76 and 4 at 3.01 Å) [octahedron, angles 75 to 105°]", "In": "1 In at 3.04 Å and 8 La at 3.41 to 3.50 Å"}, "shortest_distances_of_other_pairs_Å": {"Ir–In": 3.89}, "lowest_mixture_of_other_formulas": [{"formula": "La5Ir2In", "space_group": "I4/mcm", "share_of_atoms": 0.571, "formation_energy_eV_per_atom": -0.686, "structure_is_by_analogy": true}, {"formula": "LaIn", "space_group": "I4/mmm", "share_of_atoms": 0.429, "formation_energy_eV_per_atom": -0.66, "structure_is_from": "our own calculations"}], "energy_above_that_mixture_meV_per_atom": 34}, "notes_on_the_results": {"notes": ["DFT reaches this structure both by itself and after a learned potential has taken the relaxation's first steps. No distortion of lower symmetry was looked for, except any that an order of spins or orbitals brings, so the crystal may be unstable against one.", "No lower state came from starting with parallel or opposed spins."]}, "run_times": {"relaxation_and_ground_state": ["The learned potential PET-MAD, first guess at the structure, which DFT may not use (7 atoms): 10 s on 4 vCPUs (Intel Xeon).", "r²SCAN single point, 15 runs (7 atoms): from 14 s (192 k-points, light settings) to 42 s (180 k-points, spin-polarised, light settings) on 4 vCPUs (AMD EPYC), summing to 7.1 min.", "r²SCAN single point, 4 runs: from 11 s (7 atoms, 450 k-points) to 23 s (14 atoms, 96 k-points, spin-polarised, light settings) on 16 vCPUs (AMD EPYC), summing to 68 s.", "r²SCAN relaxation, 3 runs (7 atoms): from 14 s (192 k-points, 5 steps) to 39 s (200 k-points, spin-polarised, 7 steps) on 16 vCPUs (AMD EPYC), summing to 90 s.", "r²SCAN relaxation (7 atoms, 72 k-points, 3 steps): 12 s on 4 vCPUs (AMD EPYC).", "r²SCAN single point with band energies (7 atoms, 200 k-points, bands at 290 k-points): 20 s on 16 vCPUs (AMD EPYC).", "r²SCAN single point with density of states (7 atoms, 100 k-points, 800-point k-mesh for the density of states): 9 s on 16 vCPUs (AMD EPYC).", "r²SCAN+SOC single point with density of states (7 atoms, 100 k-points, 800-point k-mesh for the density of states): 33 s on 16 vCPUs (AMD EPYC).", "Together these used 88 vCPU-minutes."]}}